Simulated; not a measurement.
{"formula": "SrHF", "space_group": "Pnma", "property": "band gap", "method": {"name": "HSE06, without phonons or spin–orbit coupling, but for the values that name the coupling", "program": "dft"}, "notes": ["HSE06's band edges were sought on its k-mesh, at points where the ground state's bands lie at or near their edges, and where its own levels pointed to a narrower gap. So a place that symmetry doesn't fix is usually taken from those bands, and is only rough.", "Coordinates of k are in the reciprocal axes of the conventional cell."], "structure": {"cell": {"a": 8.21, "b": 4.115, "c": 5.817}, "sites": [["Sr", "4c", 0.1258, 0.25, 0.245], ["H", "4c", 0.3775, 0.25, -0.0036], ["F", "4c", 0.3736, 0.25, 0.4966]], "relaxed_in": "r²SCAN", "starting_structure": "a calculated one from the Open Quantum Materials Database"}, "values": {"band_gap_eV": 4.9, "gap_type": "indirect", "valence_top_at": "near k = (0, 0, 0.46)", "conduction_bottom_at": "near k = (0, 0.45, 0)", "least_direct_gap_eV": 5.09, "least_direct_gap_at": "near k = (0, 0.38, 0)", "band_gap_with_spin_orbit_eV": 4.9}, "ground_state": {"method": "r²SCAN", "program": "dft", "energy_above_hull_meV_per_atom": 15, "band_gap_eV": 4.08, "magnetic_order": "none"}, "notes_on_the_results": {"notes": ["Spin–orbit coupling doesn't change the gap in r²SCAN on this structure, and so is taken not to change HSE06's."], "on_the_method": {"known_error": "In our tests on ten ionic halides to which it gave 4 to 6 eV, HSE06 was 1.1 to 2.6 eV narrower than the measured band gap."}}, "run_times": {"this_property": ["HSE06 single point with band energies (12 atoms, 32 k-points, bands at 4 k-points): 9 s on 16 vCPUs (Intel Xeon).", "r²SCAN+SOC single point with band energies (12 atoms, 48 k-points, with a search for the band edges over many further k-points): 11 s on 16 vCPUs (Intel Xeon).", "Together these used 5.3 vCPU-minutes.", "Of these, the runs added for a study of the band edges with spin–orbit coupling (methods run: r²SCAN+SOC) used 2.9 vCPU-minutes.", "A calculation may also rest on runs that weren't added for it."]}}